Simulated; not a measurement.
{"formula": "Ce2Rh2Ga", "space_group": "C2/c", "property": "magnetic moments under pressure", "method": {"name": "r²SCAN, from cells of slightly less and more volume with the shape and atoms relaxed, at 0 K", "program": "dft", "known_error": "In our tests of r²SCAN on three strongly magnetic metals, the net moment's fall with pressure was within 12% of the measured one in two of them, but three times too small in YFe₂, and in 29 crystals whose d ln m/d ln V was 1 or more, another meta-GGA found no magnetic order in half, and typically differed by a factor of two in the rest."}, "notes": ["The remaining notes are on the crystal's structure and ground state.", "r²SCAN leaves the 4f electron of trivalent Ce at the Fermi level, which can make an insulator a metal. A partly filled 4f shell has several states in r²SCAN, and a calculation can end in one that is up to 0.1 eV per atom above the lowest.", "r²SCAN can give a metal moments that are too large, or that the real one lacks, and can choose the wrong order."], "caution": "The crystal's structure or ground state is in some doubt; see the notes after the results.", "values": {"log_moment_slope_with_log_volume": 2.01, "hydrostatic_bulk_modulus_GPa": 85.4}, "structure": {"cell": {"a": 10.109, "b": 5.401, "c": 7.979, "beta": 106.43}, "sites": [["Ce", "8f", 0.1464, 0.1639, 0.1467], ["Rh", "8f", 0.1309, 0.3627, 0.5149], ["Ga", "4e", 0, 0.6487, 0.25]], "relaxed_in": "r²SCAN", "starting_structure": "a calculated one from the Open Quantum Materials Database"}, "ground_state": {"method": "r²SCAN", "program": "dft", "energy_above_hull_meV_per_atom": 23, "magnetic_order": "ferromagnetic", "kind_of_order_is_decided_in_this_method": false}, "notes_on_the_results": {"notes": ["With 2% less and more volume (steps of 0.02 in ln V), and the shape and atoms relaxed, in the same magnetic order, the pressure changes by +1.77 and −1.64 GPa, which is a bulk modulus of 85.4 GPa. Each 1% of volume changes a by 0.40%, b by 0.30% and c by 0.26%, and the angles too.", "The integral of the spin density's size, which is 0.39 μB per atom, changes by −4.46% when squeezed and by +3.57% when stretched, so d ln m/d ln V is 2.01. The net moment changes by −0.083 and +0.066 μB per formula unit.", "The remaining notes are on the crystal's structure and ground state.", "The magnetic order is undecided, since the lowest states are too close to rank with confidence."]}, "run_times": {"this_property": ["r²SCAN relaxation in a fixed cell, 5 runs (10 atoms, 405 k-points, spin-polarised): from 5.0 min (3 steps) to 17 min (6 steps) on 16 vCPUs, summing to 52 min.", "r²SCAN relaxation in a fixed cell, 4 runs (10 atoms, 405 k-points, spin-polarised): from 10 min to 23 min (both of those: 5 steps) on 32 vCPUs, summing to 60 min.", "r²SCAN relaxation in a fixed cell, with its SCF unconverged, 4 runs (10 atoms, 405 k-points, spin-polarised): 4.1 to 4.4 min each on 16 vCPUs (AMD EPYC), summing to 17 min.", "Together these used 50 vCPU-hours."]}}